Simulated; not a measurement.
{"formula": "Rb2SbB3O8", "space_group": "P2_1/c", "property": "point defect", "of": {"defect": "B vacancy", "site_is_one_of": [["B", "4e", 0.0989, 0.1666, 0.7073], ["B", "4e", 0.2423, 0.7405, 0.4468], ["B", "4e", 0.3332, 0.5237, 0.2046]]}, "method": {"name": "r²SCAN supercell at one k-point, searched from several starting structures in PBEsol, corrected for its size, and set against HSE06's band edges", "program": "VASP 6.6.1, with our DFT code for the band edges and the permittivity, and pydefect 0.10.1 for the correction"}, "notes": ["Charges from +3 to −3 were calculated, in a supercell of 112 atoms whose images lie 11.5 Å apart. There, at one mean-value k-point, away from Γ, VASP relaxed 46 defect structures with PBEsol, and then, with r²SCAN, the best at each charge that the defect held. A relaxation stops, often at its first step in the second functional, once it is predicted to gain under 4 meV more in the first or 8 meV in the second, and that gain is counted. One that runs out of steps may have up to 50 meV left. The size correction (after Kumagai and Oba) uses a static permittivity of 6.2 to 7.1 by axis.", "Only the nearest neighbours are listed, so longer bonds may be left out.", "The remaining notes are on the crystal's structure and ground state.", "The gap in r²SCAN is typically 20 to 30% too narrow, by our tests."], "caution": "Some of these results are doubtful; see the notes after them.", "structure": {"cell": {"a": 5.97, "b": 11.368, "c": 11.376, "beta": 103.67}, "sites": [["Rb", "4e", 0.2103, 0.0995, 0.416], ["Rb", "4e", 0.2504, 0.0977, 0.0175], ["Sb", "4e", 0.3695, 0.6902, 0.7193], ["B", "4e", 0.0989, 0.1666, 0.7073], ["B", "4e", 0.2423, 0.7405, 0.4468], ["B", "4e", 0.3332, 0.5237, 0.2046], ["O", "4e", 0.0155, 0.736, 0.9015], ["O", "4e", 0.0479, 0.6526, 0.7068], ["O", "4e", 0.1507, 0.0499, 0.6631], ["O", "4e", 0.2907, 0.641, 0.1806], ["O", "4e", 0.3094, 0.2276, 0.7701], ["O", "4e", 0.3078, 0.6614, 0.5416], ["O", "4e", 0.4159, 0.7153, 0.8979], ["O", "4e", 0.4506, 0.5175, 0.7403]], "relaxed_in": "r²SCAN", "starting_structure": "a measured one from the Crystallography Open Database"}, "values": {"stable_charges": null, "transition_levels": null, "formation_energy_with_fermi_level_at_valence_band_top_eV": null, "formation_energy_with_fermi_level_in_mid_gap_eV": null}, "ground_state": {"method": "r²SCAN", "program": "our DFT code", "energy_above_hull_meV_per_atom": 0, "magnetic_order": "none"}, "notes_on_the_results": {"notes": ["The band edges are HSE06's, by our DFT code, 5.7 eV apart. Aligned by the mean electrostatic potential, HSE06's valence-band top lies 0.85 eV below r²SCAN's, and its conduction-band bottom 0.36 eV above r²SCAN's, whose gap is 4.46 eV with the supercell's settings. These values leave out spin–orbit coupling, which hardly changes the ground state's gap. Unless it is said below, a deep level stays put while those edges move, so its depth changes by that edge's shift.", "The defect's levels aren't settled, since at a charge of +2 a run didn't finish or didn't settle.", "The study goes on without counting those runs of the defect, so none of the numbers below is settled. As the Fermi level rises through the gap, the defect's charge goes from +2 to +1, then −1, then −2, then −3. (+2/+1) lies 0.45 eV above the valence-band top and 5.22 eV below the conduction-band bottom. (+1/−1) lies 2.42 eV above the valence-band top and 3.25 eV below the conduction-band bottom. It takes more than one electron at once (negative U), and there the charge 0 lies 0.14 eV higher. (−1/−2) lies 4.24 eV above the valence-band top and 1.43 eV below the conduction-band bottom. (−2/−3) lies 4.83 eV above the valence-band top and 0.84 eV below the conduction-band bottom.", "At a charge of −3, its 3 nearest O (at first 1.36 to 1.39 Å away) move about 0.45 Å outwards. At a charge of −2, with one unpaired electron and 89% of the atoms' spin on two O, its 3 nearest O (at first 1.36 to 1.39 Å away) move by 0.1 to 0.4 Å outwards. At a charge of −1, its 3 nearest O (at first 1.36 to 1.39 Å away) move by up to 0.3 Å outwards and 0.1 Å inwards, and two O have formed a bond of 1.48 Å. At a charge of +1, one O atom nearby moves 1.2 Å, into the empty site, and then has 2 O at 1.45 Å. At a charge of +2, with one unpaired electron and 80% of the atoms' spin on three O, one O atom nearby moves 1.4 Å, into the empty site, and then has 2 O at 1.37 Å.", "Formation energy, not settled: 3.41 eV with the Fermi level in mid-gap (0.96 eV at the valence-band top and −1.69 eV at the conduction-band bottom), under the conditions of growth that favour the defect most, with a chemical potential, counted from the element at 0 K, of −5.23 eV for B, in equilibrium with O₂ gas at 1000 K and 1 bar, solid RbBO₂ from the Materials Project and solid RbSbO₃ (structure by analogy). Under the conditions that favour it least, it costs 1.76 eV more. Where the energy is below zero, the defect would form until it had moved the Fermi level.", "At a charge of +1 the defect can capture an electron from the conduction-band bottom, which frees 3.11 eV. Its luminescence isn't settled, since its levels aren't, so these numbers are only for information. The atoms then move, by 7.7 amu^½ Å in mass-weighted distance, and give 2.87 eV to phonons, so the emission peaks at 0.24 eV. Of that relaxation, 0.32 eV is the correction for the cell's size, mostly for the ions' polarisation beyond it. The motion and its forces are only those within the cell. By the forces that set off that motion, the phonons' mean energy is 35 meV, and so the Huang–Rhys factor is 83. That makes the band 0.74 eV wide at half its height in the cold, and 0.97 eV at 300 K. The two states' parabolas cross 0.01 eV up, which is the classical barrier to capture without light. Any error in HSE06's gap passes into these energies. This capture is at the level (+1/0), 2.56 eV above the valence-band top and 3.11 eV below the conduction-band bottom. That isn't among the levels above, since the state at a charge of 0 misses being stable by 0.14 eV where it comes nearest. In that state, with one unpaired electron and 75% of the atoms' spin on one O, its 3 nearest O (at first 1.36 to 1.39 Å away) move by up to 0.2 Å outwards and 0.3 Å inwards, and two O have formed a bond of 1.47 Å.", "At a charge of +3 and +2 at least one starting structure didn't settle, or rearranged the whole cell, and is left out. It didn't settle on every site, so a lower one may have been missed. At a charge of −1 or above, the vacancy's holes can bond the anions around it in many ways. So further starting structures brought those anions together, or moved one towards the empty site. The most promising new structures, if any, were also relaxed in r²SCAN, and count where it finds them clearly lower. A still lower one isn't ruled out."], "on_the_method": {"known_error": "This sort of defect wasn't checked systematically, but donors' levels deeper than 0.1 eV were 0.4 eV from measured ones on average, and anion vacancies' 0.6 eV; formation energies were 0.5 eV off for Schottky and Frenkel pairs, nearly all in halides, and a like calculation of neutral oxygen vacancies was 0.8 eV off."}}, "run_times": {"this_property": ["Our DFT code, r²SCAN single point (56 atoms, 16 k-points): 12 s on 16 vCPUs (Intel Xeon).", "Our DFT code, HSE06 single point with band energies (56 atoms, 8 k-points, bands at 1 k-point): 4.4 min on 32 vCPUs (Intel Xeon).", "Our DFT code, r²SCAN single point with band energies (56 atoms, 36 k-points, bands at 4 k-points): 16 s on 16 vCPUs (Intel Xeon).", "Our DFT code, r²SCAN DFPT Γ-point phonons, permittivity and Born charges with their ground state (56 atoms, 16 k-points, further k-points of its own for the field's response): 2.1 min on 16 vCPUs (AMD EPYC).", "pydefect, finite-size charge corrections, 47 runs: 1 to 3 s each on 4 vCPUs, summing to 1.7 min.", "Its runs, timed or not, include those on the perfect crystal, and any on an element, but not those behind its hull of competing phases."]}}